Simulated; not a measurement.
{"formula": "Sc4AuSnO", "space_group": "Cmcm", "property": "Bader charges", "method": {"name": "r²SCAN, with Bader's analysis of the density", "program": "our DFT code", "known_error": "In our tests on over 100 crystals, our DFT code's and VASP's mean charges of an element differed by 0.01 e in the median, and by about 0.3 e at most, in perchlorates, where our DFT code's match a calculation with all the electrons."}, "notes": ["A Bader charge is not an oxidation state: in a salt it's usually smaller, and in an alloy it also counts how the atoms share the space.", "Our own script averages the atoms' charges, and gives any maximum of the density on a bond between two like atoms of a non-metal or metalloid to those atoms.", "Electrons between the atoms, as in an electride, count as an atom's unless the density has a maximum there.", "The values leave out spin–orbit coupling."], "values": {"mean_charges_e": {"Sc": 1.55, "Au": -2.57, "Sn": -2.1, "O": -1.52}, "mean_basin_volumes_Å3": {"Sc": 11.9, "Au": 37.4, "Sn": 38.7, "O": 12.2}}, "structure": {"cell": {"a": 6.065, "b": 14.763, "c": 6.067}, "sites": [["Sc", "4c", 0, 0.067, 0.25], ["Sc", "4c", 0, 0.4108, 0.25], ["Sc", "8d", 0.25, 0.25, 0], ["Au", "4c", 0, 0.8813, 0.25], ["Sn", "4c", 0, 0.6076, 0.25], ["O", "4c", 0, 0.2555, 0.25]], "relaxed_in": "r²SCAN", "starting_structure": "a calculated one from the Alexandria database"}, "ground_state": {"method": "r²SCAN", "program": "our DFT code", "energy_above_hull_meV_per_atom": 77, "magnetic_order": "none"}, "run_times": {"this_property": ["Our DFT code, r²SCAN single point with Bader charges (14 atoms, 320 k-points, spin-polarised): 50 s on 16 vCPUs (AMD EPYC)."]}}